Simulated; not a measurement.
{"formula": "Fe4NiPt", "space_group": "Pmmm", "property": "magnetocrystalline anisotropy and orbital moments", "method": {"name": "r²SCAN with spin–orbit coupling, in the projected form, by second variation, summed by tetrahedra", "program": "dft", "known_error": "On 20 ferromagnetic metals in our tests, given their measured structures and orders, it had the measured easy direction for 16 and the anisotropy constant within a factor of two for 10, but another order can reverse its sign. r²SCAN has no unique form for spins that can tilt. On 60 random magnets with small cells, in the DFT code but with smearing, older PAW data and coarser k-meshes, the spin–orbit part in its multicollinear form, which we trust less, differed from the projected form's by a median of 21%, and had the other sign for 6. In the projected form, second variation came within 10% of self-consistent runs for 56 of the 58 of those that had both."}, "notes": ["These values belong to the calculated collinear order, which may well not be the real one, and another order would have others.", "The anisotropy field is 2K/M, the magnetic hardness is √(K/μ₀M²), and the bound on the energy product is for a coercivity as large as that field.", "With so heavy an element, second variation can be a third off a self-consistent result.", "The anisotropy is for 0 K, and includes the dipolar energy. We haven't tested the orbital moments against measurements.", "An element's sites are numbered as they come in the structure.", "The remaining notes are on the crystal's structure and ground state.", "r²SCAN puts the magnetic metals Cr, Fe and Co too low in energy beside many of their compounds, so one that has been made can seem unstable, most of all where that element is among its competing phases.", "r²SCAN can give a metal moments that are too large, or that the real one lacks, and can choose the wrong order."], "structure": {"cell": {"a": 2.711, "b": 3.223, "c": 8.578}, "sites": [["Fe", "2q", 0, 0, 0.3181], ["Fe", "2t", 0.5, 0.5, 0.1575], ["Ni", "1a", 0, 0, 0], ["Pt", "1h", 0.5, 0.5, 0.5]], "relaxed_in": "r²SCAN", "starting_structure": "a calculated one from the Alexandria database"}, "values": {"anisotropy_constant_MJ_per_m3": 2.59, "anisotropy_energy_meV_per_magnetic_atom": 0.24, "easy_axis": "a", "direction_is_clear_of_the_k_point_error": true, "anisotropy_field_T": 3.2, "magnetic_hardness_parameter": 0.89, "bound_on_the_energy_product_kJ_per_m3": 810, "spin_magnetisation_T": 2.02, "orbital_moments_μB": {"spins along a": {"Fe1": 0.047, "Fe2": 0.055, "Ni": 0.046, "Pt": 0.107}, "spins along c": {"Fe1": 0.049, "Fe2": 0.051, "Ni": 0.051, "Pt": 0.086}}}, "ground_state": {"method": "r²SCAN", "program": "dft", "energy_above_hull_meV_per_atom": 61, "magnetic_order": "ferromagnetic"}, "notes_on_the_results": {"notes": ["Spin–orbit coupling is added to the collinear state by second variation. In r²SCAN the spin moments within atomic spheres are Fe1 3.08, Fe2 3.02, Ni 0.90, Pt 0.43 μB. The magnetic atoms are taken to be those of Fe1, Fe2 and Ni.", "The easiest direction is a. Spins along c cost 0.242 meV per magnetic atom more, and along b, the hardest, 0.247. The barrier between the first two is K = 2.59 MJ/m³, to within about 0.19 from the k-points and how they are summed.", "In meV per magnetic atom, the energy along c less that along a is made of +0.208 from spin–orbit coupling in second variation with smearing, +0.015 from removing the smearing and +0.019 from the dipolar fields between the atoms (without a sample's shape). Half the change in each element's spin–orbit energy is Fe +0.149, Ni +0.009, Pt +0.045. That splits what two elements cause together equally between them, and would add up to the first part if second order were exact.", "Orbital moments are means over a site's atoms, projected on orthogonalised (Löwdin) atomic orbitals, in second variation, and positive where parallel to the atom's spin.", "The dipolar part is summed over the spin density of the run without spin–orbit coupling. It leaves out each atom's field on itself, taking an atom to be all the points that lie nearest to it. With touching spheres as the atoms, it would be +0.018 meV per magnetic atom, in place of +0.019.", "In its projected form, r²SCAN sees the spin density only along the direction that is being tested, so a tilt of the spins away from that direction has no exchange field.", "The finest k-mesh has 15,552 points. The directions' energies are summed on it by tetrahedra, which have no smearing but converge more slowly with the k-mesh. The density, the spin and orbital moments and the elements' shares have a Gaussian smearing of 0.1 eV. The PAW data and the cutoff, of 627 eV, are the defaults of the DFT code."]}, "run_times": {"this_property": ["r²SCAN single point (6 atoms, 576 k-points, spin-polarised): 33 s on 4 vCPUs (Intel Xeon).", "NumPy and SciPy, dipolar sum over the spin density: 3 s on 4 vCPUs (Intel Xeon).", "r²SCAN single point with force-theorem magnetic anisotropy, continued from the converged state, 2 runs (6 atoms, 576 k-points, spin-polarised): 5.1 min (4,608-point k-mesh for the non-self-consistent bands) and 12 min (15,552-point k-mesh for the non-self-consistent bands) on 4 vCPUs (Intel Xeon).", "Together these used 70 vCPU-minutes."]}}